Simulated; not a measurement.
{"formula": "HfNiCuIn", "space_group": "F-43m", "property": "orbital make-up of the electronic states", "method": {"name": "r²SCAN, with Löwdin's projections of the states", "program": "our DFT code", "known_error": "In our tests on 61 crystals, our DFT code and VASP agreed within 0.05 eV on a centre and 1 point on a share nine times in ten, but another choice of orbitals often changes a share by 10 to 60% of itself, and typically moves a centre by 0.1 eV, or by 0.3 for an early metal's d and 0.7 for a metal's p."}, "notes": ["Our DFT code projects the states on free atoms' orbitals, made orthogonal by Löwdin's method, and our own script averages over energy, so counts and shares are approximate.", "A shell's centre is the mean energy of the middle 80% of its filled states, over all its element's atoms, and its marks are the means around their 10% and 90% points. Its count includes its share of the bonds, so a formally empty shell has one too.", "Energies are from the Fermi level, and states are counted down to −12 eV, or −17 for Hf 5d, In 5s and In 5p. A shell may have gaps between its marks, so its centre is a mean and needn't be a level. Weight in a distant band can pull a mark far out, and the centre too.", "Densities of states are of both spins, and are converged to about 5%, except beside narrow peaks and in dips. Those at the Fermi level are averaged over about 0.1 eV, so beside a steep edge they take in its tail.", "The rest of the states lies in shells that aren't named, such as most elements' outer s, or in no orbital, as between the atoms. Most metals' empty p shells aren't projected on, so their neighbours' counts and shares take in part of that weight.", "These states are calculated without spin–orbit coupling, which would split Hf 5d and In 5p."], "structure": {"cell": {"a": 6.284}, "sites": [["Hf", "4a", 0, 0, 0], ["Ni", "4c", 0.25, 0.25, 0.25], ["Cu", "4d", 0.75, 0.75, 0.75], ["In", "4b", 0.5, 0.5, 0.5]], "relaxed_in": "r²SCAN", "starting_structure": "a calculated one from the Alexandria database"}, "values": {"filled_shells": {"Hf 5d": {"electrons_per_atom": 3.3, "centre_eV": -2.57, "lower_mark_eV": -5.8, "upper_mark_eV": -0.4}, "Ni 3d": {"electrons_per_atom": 8.9, "centre_eV": -1.86, "lower_mark_eV": -3.0, "upper_mark_eV": -0.9}, "Cu 3d": {"electrons_per_atom": 9.7, "centre_eV": -3.58, "lower_mark_eV": -4.3, "upper_mark_eV": -2.4}, "In 5s": {"electrons_per_atom": 1.1, "centre_eV": -6.85, "lower_mark_eV": -8.7, "upper_mark_eV": -3.0}, "In 5p": {"electrons_per_atom": 2.7, "centre_eV": -3.31, "lower_mark_eV": -6.2, "upper_mark_eV": -0.7}}, "states_at_the_fermi_level_per_eV_per_atom": 0.38, "mean_states_per_eV_per_atom_in_ranges_from_the_fermi_level": {"−1.5 to 0 eV": 0.68, "−0.3 to 0 eV": 0.56, "0 to 0.3 eV": 0.28, "0 to 1.5 eV": 0.29}, "shares_at_the_fermi_level_percent": {"Hf 5d": 43, "Ni 3d": 26, "In 5p": 14, "Cu 3d": 8, "In 5s": 1, "the rest": 8}, "states_at_the_fermi_level_per_eV_per_atom_of_its_element": {"Hf 5d": 0.66, "Ni 3d": 0.39, "Cu 3d": 0.12, "In 5s": 0.011, "In 5p": 0.21}}, "ground_state": {"method": "r²SCAN", "program": "our DFT code", "energy_above_hull_meV_per_atom": 13, "magnetic_order": "none"}, "notes_on_the_results": {"notes": ["Within 1.5 eV of the Fermi level the density of states, per eV and atom and averaged over about 0.1 eV, is highest (0.87) at −1.20 eV. Within 1.5 eV of the Fermi level it is lowest (0.20) at +0.40 eV."]}, "run_times": {"this_property": ["Our DFT code, r²SCAN single point with density of states (4 atoms, 10×10×10 k-mesh, 18×18×18 k-mesh for the density of states): 27 s on 4 vCPUs (AMD EPYC)."]}}